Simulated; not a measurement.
{"formula": "PtAs2", "space_group": "Pa-3", "property": "point defect", "of": {"defect": "Pt vacancy"}, "method": {"name": "r²SCAN supercell at one k-point, searched from several starting structures in PBEsol, corrected for its size, and set against HSE06's band edges", "program": "VASP 6.6.1, with our DFT code for the band edges and the permittivity, and pydefect 0.10.1 for the correction", "known_error": "This sort of defect wasn't checked systematically, but donors' levels deeper than 0.1 eV were 0.4 eV from measured ones on average, and anion vacancies' 0.6 eV; formation energies were 0.5 eV off for Schottky and Frenkel pairs, nearly all in halides, and a like calculation of neutral oxygen vacancies was 0.8 eV off."}, "notes": ["Two or more of the vacancy's holes can bond the anions around it in many ways, and the search began from few of those. In our tests on cations' vacancies a wider one lowered some states by over 1 eV, and changed the stable charges of 25 of 38, mostly by adding a positive one low in the gap. So at the charges that hold that many holes the energy may be too high, and a stable charge or a level may be missing or wrong."], "caution": "Some of these results are doubtful; see the notes after them.", "structure": {"cell": {"a": 6.009}, "sites": [["Pt", "4a", 0, 0, 0], ["As", "8c", 0.384, 0.384, 0.384]], "relaxed_in": "r²SCAN", "starting_structure": "a measured one from the Crystallography Open Database"}, "values": {"host_band_gap_eV": 0.61, "stable_charges": [0, -1, -2, -3, -4], "further_charges_may_be_stable": true, "transition_levels": [{"charges": "0/-1", "above_valence_band_eV": 0.06, "below_conduction_band_eV": 0.55, "kind": "probably a shallow acceptor"}, {"charges": "-1/-2", "above_valence_band_eV": 0.24, "below_conduction_band_eV": 0.37}, {"charges": "-2/-3", "above_valence_band_eV": 0.35, "below_conduction_band_eV": 0.26}, {"charges": "-3/-4", "above_valence_band_eV": 0.49, "below_conduction_band_eV": 0.12}], "formation_energy_with_fermi_level_at_valence_band_top_eV": {"0": 4.17, "-1": 4.23, "-2": 4.47, "-3": 4.82, "-4": 5.3}, "formation_energy_with_fermi_level_in_mid_gap_eV": 3.86, "growth_for_these_energies": {"favours_the_defect": "most", "chemical_potentials_from_elements_at_0_K_eV": {"Pt": -1.78}, "in_equilibrium_with": ["elemental As"]}, "opposite_growth": {"chemical_potentials_from_elements_at_0_K_eV": {"Pt": -0.03}, "in_equilibrium_with": ["solid Pt₅As₂ (structure by analogy)"], "adds_to_formation_energy_eV": 1.75}, "unpaired_electrons": {"0": 0, "-1": 1, "-2": null, "-3": 1, "-4": 0}}, "ground_state": {"method": "r²SCAN", "program": "our DFT code", "energy_above_hull_meV_per_atom": 0, "magnetic_order": "none"}, "notes_on_the_results": {"notes": ["Charges from +4 to −4 were calculated, in a supercell of 48 atoms whose images lie 10.4 Å apart. There, at one mean-value k-point, away from Γ, VASP relaxed 28 defect structures with PBEsol, and then, with r²SCAN, the best at each charge that the defect held. A relaxation stops, often at its first step in the second functional, once it is predicted to gain under 4 meV more in the first or 8 meV in the second, and that gain is counted. One that runs out of steps may have up to 50 meV left. The size correction (after Kumagai and Oba) uses a static permittivity of 27.", "Aligned by the mean electrostatic potential, HSE06's valence-band top lies 0.13 eV below r²SCAN's, and its conduction-band bottom 0.13 eV above r²SCAN's, whose gap is 0.35 eV with the supercell's settings. These values leave out spin–orbit coupling, which widens the ground state's gap by 0.02 eV. Unless it is said below, a deep level stays put while those edges move, so its depth changes by that edge's shift.", "At a charge of 0, −1, −2 and −3 the hole has a wide orbital made of the band's own states, so that hole's energy is counted from the valence-band top, and moves with it from r²SCAN to HSE06.", "At a charge of 0, its 6 nearest As (at first 2.51 Å away) move about 0.05 Å inwards. At a charge of −1, with one unpaired electron and 48% of the atoms' spin on four As, its 6 nearest As (at first 2.51 Å away) move about 0.1 Å inwards. At a charge of −2, its 6 nearest As (at first 2.51 Å away) move about 0.1 Å inwards. At a charge of −3, with one unpaired electron, its 6 nearest As (at first 2.51 Å away) move about 0.1 Å inwards. At a charge of −4, its 6 nearest As (at first 2.51 Å away) move about 0.1 Å inwards.", "The following capture's numbers are only for information, and aren't settled, since a carrier has a wide orbital, which so small a cell confines. At a charge of −3 the defect can capture a hole from the valence-band top, which frees 0.35 eV. The atoms then move, by 0.8 amu^½ Å in mass-weighted distance, and give 0.03 eV to phonons, so the emission peaks at 0.32 eV. They relax too little within the cell for the phonons' energy to be told from noise, but by a classical estimate the band is 0.09 eV wide at half its height at 300 K. As it came, that energy is 21 meV, for a Huang–Rhys factor of 1.2, which is only for information. The two states' parabolas cross 0.99 eV up, which is the classical barrier to capture without light. Any error in HSE06's gap passes into these energies.", "The spin isn't settled, since with two unpaired electrons the charge of −2 lies only about 0.01 eV higher than with none. This method has missed carriers that trap themselves on low-spin Co in its oxides, so it may miss one on Pt here, and a level near a band edge may in truth be deeper. That near the conduction-band bottom, and at so high a charge, (−2/−3) and (−3/−4) may not lie in the gap at all, given the error of the correction for the cell's size.", "With the Fermi level at the valence-band top, the formation energy is 4.29 eV at a charge of +2 and 4.19 eV at +1. By these runs those charges are never stable, and in a larger cell the defect may not keep them.", "The level (0/−1) is probably shallow, since nearly all of its depth is the correction for the cell's size. The size correction reaches 1.8 eV, so the energy at a charge of −4 is less sure. The charges −1, −2 and −3 are stable by 0.09 eV at most, which is within this method's error, so they may not all be stable. Each charge's spin was chosen at a k-point that splits degenerate levels, and in PBEsol unless another came close there, so a higher one may be the true one.", "The remaining notes are on the crystal's structure and ground state.", "In r²SCAN, a gap as narrow as this crystal's is often half the real one, or less."]}, "run_times": {"this_property": ["Our DFT code, r²SCAN single point (12 atoms, 54 k-points): 7 s on 4 vCPUs (AMD EPYC).", "Our DFT code, HSE06 single point with band energies (12 atoms, 5×5×5 k-mesh, bands at 3 k-points): 2.0 min on 16 vCPUs (AMD EPYC).", "Our DFT code, r²SCAN single point with band energies (12 atoms, 5×5×5 k-mesh, bands at 4 k-points): 7 s on 4 vCPUs (AMD EPYC).", "Our DFT code, r²SCAN DFPT Γ-point phonons, permittivity and Born charges with their ground state (12 atoms, 5×5×5 k-mesh, further k-points of its own for the field's response): 61 s on 16 vCPUs (Intel Xeon).", "pydefect, finite-size charge corrections, 37 runs: 2 to 3 s each on 4 vCPUs (AMD EPYC), summing to 80 s.", "Its runs, timed or not, include those on the perfect crystal, and any on an element, but not those behind its hull of competing phases."]}}